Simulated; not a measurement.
{"film": "amorphous In–Ga oxide (In:Ga = 2:1)", "defect": "one added H", "method": "Plane-wave PAW DFT in VASP 6.6.1, with the potentials In_d, Ga_d_GW, Zn, O and H, at 450 eV, in a periodic amorphous cell of about 72 metal atoms, made self-consistent at the one k-point (¼, ¼, ¼). Each run begins with a rough one in PBEsol, which in a charged cell gives a BRMIX warning, as it starts from neutral atoms. Every run is a single point at a structure that r²SCAN relaxed in our DFT code, in a cell that a learned potential had quenched. A defect's structure is a minimum from a search about one site. It needn't be the lowest there, nor its charge the stable one. The cell has one defect for about 100 O, and a uniform background cancels any charge. Its O are matched to the perfect film's by the least movement, which also names any vacant site, and a distance from the defect is from the nearest of that site and its H. The O K edge is the absorption of X-rays by one O's 1s electron, in the dipole approximation, as the mean of three polarisations. The cell is made self-consistent, without spin, with a whole 1s electron or half of one taken from that O and from the cell, in the meta-GGA r²SCAN or LAK. With that density held, the empty levels are found at four special k-points. A line's energy is its level, plus the cost in total energy of the whole hole in the same functional, plus one constant for each method, which puts crystalline ZnO's highest peak at 537.6 eV, the median of seven published spectra, which span 1.1 eV. Lines are Gaussians, 1 eV wide at half height, and there are no vibrations or excitations of a second electron. Everything is for 528 to 548 eV. The edge is where the cross-section first reaches 0.25 Mb, the mean energy is weighted by it, and a peak is a maximum that stands out by 3% of the highest. An initial-state shift is the depth of r²SCAN's 1s level with no hole, less the mean in the perfect cell. For that, the levels of the half of the atoms that lie furthest from the defect are aligned with the perfect cell's. The O is the hydroxyl's, or at a vacancy the one within 4 Å whose level the vacancy changes most, up or down. It's compared with the O at the same site of the perfect film. A film's spectrum would be the mean over all its O. The initial-state shifts aren't corrected for the charged defect's periodic images or background. In, Ga and Zn count as bonded to O within 2.65, 2.35 and 2.5 Å, and to H within 2.45, 2.2 and 2.25, and H to O within 1.3.", "film's_making": "The film is modelled by 8 cubic, periodic and stoichiometric cells of 180 atoms, with no surface and no hydrogen of their own. A learned potential cooled each from a melt, at 10 K/ps from 1,900 to 700 K, at no pressure. r²SCAN relaxed the cells to zero pressure, though a cube keeps a shear stress of about 1 GPa, and aged them: it put a vacancy (neutral, and +2) or a proton at each O, or a hydride beside each metal atom, relaxed, undid that and relaxed again, and kept any form that was over 0.04 eV lower with no O–O or metal–metal bond. A wider search can still find lower ones. A sputtered or ALD film isn't made so, and its structure may differ.", "known_errors": "At three sites in r²SCAN with a whole hole, a 3×3×3 mesh in place of the four k-points changed the cross-section by 1% on average, and moved the edge and peaks by at most 0.1 eV, though a faint peak can come or go. No larger cell was tried, and no second code has repeated a spectrum.", "lab_check": "Six measured peaks of crystalline β-Ga₂O₃, In₂O₃ and Mg(OH)₂ were compared with our nearest ones. On the scale that we had fixed beforehand, from the highest peaks of ZnO and MgO, r²SCAN's with a whole hole were 1.0 eV off on average, or 30% of the peaks' spacing, which misses our bar of 15%. That matched different peaks of MgO, so after seeing the spectra we set the scale here on ZnO alone. On it the miss is 0.5 eV (15%) with a whole hole in either functional, which is no fresh test. Half a hole does as well on the oxides, but gives no separate first peak in the hydroxide. The heights weren't checked, and we found no measured spectrum of a film like these or of a defect.", "series": "O K edges: added H atoms in amorphous In–Ga oxide (In:Ga = 2:1)", "cell": {"name": "cell 2, site 101", "atoms_with_no_defect": "In48 Ga24 O108", "side_Å": 13.15, "film's_density_g/cm³": 6.44}, "charge": "+1", "hydrogen_is": "a hydroxyl", "atoms_within_4_Å_of_the_defect_or_described_below,_by_their_numbers_in_this_cell,_xyz_in_Å": "H 180: 0.00 0.00 0.00; O 77: -0.77 0.20 0.57; O 179: 1.50 -1.33 -1.01; In 35: -2.29 0.68 -0.92; In 20: -0.56 -1.31 2.19; O 101: -1.18 -0.45 -2.33; O 174: 1.45 1.38 -2.01; In 45: -0.75 2.54 1.12; O 121: -1.12 2.50 -0.94; O 168: 0.87 0.35 2.75; O 165: 0.62 -2.85 1.13; In 6: 0.14 -1.98 -2.52; Ga 50: 2.31 -2.42 0.29; O 167: 1.21 3.15 0.59; In 14: 3.14 -0.04 -1.45; O 118: 3.40 0.92 0.44; Ga 60: 1.22 3.09 -1.31; In 31: 2.37 1.80 1.99; O 80: -2.11 -2.67 1.16; O 146: -3.70 -0.87 -0.99; O 131: -3.54 1.55 0.75; O 98: -1.58 2.23 2.92", "O": "atom 77", "is": "a hydroxyl's O", "neighbours_(and_how_many_O_each_metal_has)": "In at 2.19 Å (6 O), In at 2.23 Å (6 O), In at 2.40 Å (5 O); H at 0.980 Å", "from_the_defect_Å": 0.98, "in_the_perfect_film": "In at 2.08 Å (6 O), In at 2.11 Å (6 O), In at 2.14 Å (5 O), In at 2.32 Å (6 O)", "moved_from_there_Å": 0.76, "initial-state_shift_in_r²SCAN_eV": 1.01, "of_which_the_change_from_the_perfect_film_eV": 1.23, "absorption_in_the_perfect_film": {"cross-section_in_Mb_at_every_0.5_eV_from_528_eV": {"r²SCAN, whole hole": "0.00 0.00 0.00 0.00 0.00 0.02 0.06 0.14 0.28 0.57 0.93 1.02 0.78 0.58 0.58 0.69 0.74 0.65 0.61 0.69 0.71 0.72 0.78 0.81 0.86 0.81 0.65 0.53 0.41 0.32 0.28 0.27 0.27 0.30 0.31 0.30 0.29 0.30 0.31 0.34 0.40", "r²SCAN, half a hole": "0.00 0.00 0.00 0.00 0.02 0.05 0.10 0.18 0.33 0.60 0.91 0.95 0.75 0.69 0.70 0.75 0.77 0.68 0.70 0.77 0.80 0.84 0.89 1.01 1.09 1.01 0.91 0.74 0.54 0.41 0.36 0.35 0.36 0.37 0.36 0.35 0.34 0.34 0.36 0.41 0.45", "LAK, whole hole": "0.00 0.00 0.00 0.00 0.00 0.02 0.06 0.14 0.30 0.59 0.91 0.95 0.73 0.59 0.63 0.73 0.70 0.58 0.56 0.64 0.66 0.67 0.73 0.78 0.81 0.77 0.64 0.52 0.41 0.32 0.29 0.27 0.28 0.30 0.30 0.29 0.29 0.31 0.32 0.34 0.40"}, "peaks_in_eV_(and_Mb)": {"r²SCAN, whole hole": "533.3 (1.04), 535.9 (0.74), 540.1 (0.86)", "r²SCAN, half a hole": "533.3 (0.98), 535.8 (0.78), 539.9 (1.09)", "LAK, whole hole": "533.3 (0.99), 535.6 (0.74), 540.1 (0.82)"}, "edge_eV": {"r²SCAN, whole hole": 531.92, "r²SCAN, half a hole": 531.76, "LAK, whole hole": 531.88}, "mean_energy_eV": {"r²SCAN, whole hole": 538.52, "r²SCAN, half a hole": 538.76, "LAK, whole hole": 538.53}}, "absorption_with_the_defect": {"cross-section_in_Mb_at_every_0.5_eV_from_528_eV": {"r²SCAN, whole hole": "0.00 0.00 0.00 0.00 0.00 0.00 0.00 0.00 0.00 0.02 0.07 0.19 0.44 0.81 1.05 1.16 1.50 1.47 1.06 0.94 1.02 1.02 0.86 0.64 0.55 0.55 0.50 0.45 0.41 0.40 0.40 0.37 0.33 0.30 0.29 0.29 0.29 0.33 0.37 0.39 0.37", "r²SCAN, half a hole": "0.00 0.00 0.00 0.00 0.00 0.00 0.00 0.00 0.02 0.05 0.10 0.21 0.40 0.66 0.77 0.70 0.73 0.87 1.01 1.12 1.31 1.47 1.35 1.09 0.95 0.84 0.73 0.63 0.57 0.56 0.54 0.45 0.39 0.37 0.36 0.34 0.35 0.40 0.42 0.41 0.37", "LAK, whole hole": "0.00 0.00 0.00 0.00 0.00 0.00 0.00 0.00 0.00 0.02 0.07 0.17 0.41 0.81 1.13 1.31 1.60 1.45 0.99 0.84 0.90 0.95 0.83 0.62 0.52 0.53 0.50 0.45 0.41 0.39 0.39 0.38 0.34 0.31 0.29 0.29 0.29 0.31 0.35 0.38 0.37"}, "peaks_in_eV_(and_Mb)": {"r²SCAN, whole hole": "536.2 (1.57), 538.3 (1.04)", "r²SCAN, half a hole": "534.9 (0.77), 538.5 (1.47), 547.0 (0.42)", "LAK, whole hole": "536.1 (1.63), 538.4 (0.95)"}, "edge_eV": {"r²SCAN, whole hole": 533.66, "r²SCAN, half a hole": 533.64, "LAK, whole hole": 533.72}, "mean_energy_eV": {"r²SCAN, whole hole": 539.02, "r²SCAN, half a hole": 539.65, "LAK, whole hole": 538.97}}, "change_from_the_perfect_film_eV": {"edge": {"r²SCAN, whole hole": 1.75, "r²SCAN, half a hole": 1.88, "LAK, whole hole": 1.84}, "mean energy": {"r²SCAN, whole hole": 0.5, "r²SCAN, half a hole": 0.89, "LAK, whole hole": 0.44}}, "run_times": ["r²SCAN ground state, with core levels and field gradients, in VASP, 2 runs (180 to 181 atoms): 723 to 943 s each on 16 vCPUs (AMD EPYC, Intel Xeon).", "r²SCAN single point with a core hole, and its absorption at that density, in VASP, 2 runs (180 to 181 atoms): 2,321 to 2,335 s each on 16 vCPUs (AMD EPYC).", "r²SCAN single point with half a core hole, and its absorption at that density, in VASP, 2 runs (180 to 181 atoms): 2,410 to 2,464 s each on 16 vCPUs (AMD EPYC).", "LAK single point with a core hole, and its absorption at that density, in VASP, 2 runs (180 to 181 atoms): 2,664 to 3,051 s each on 16 vCPUs (AMD EPYC, Intel Xeon).", "LAK ground state, with core levels and field gradients, in VASP, 2 runs (180 to 181 atoms): 890 to 931 s each on 16 vCPUs (AMD EPYC, Intel Xeon)."]}